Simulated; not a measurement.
{"formula": "BaAlSi", "space_group": "P6_3/mmc", "property": "optical response and colour of a metal", "method": {"name": "r²SCAN", "program": "dft", "known_error": "In our tests on 21 metals, its reflectance near 633 nm missed the measured one by 4 percentage points in the median, but by 19 to 28 in copper, TiN and AuAl₂, and in an earlier test by 38 in VN."}, "notes": ["The spectrum is that of independent particles, without local fields or spin–orbit coupling. The free electrons' damping isn't calculated, but taken as 0.1 eV. The transitions between bands are smeared by 0.1 eV, and their lifetimes, which would smooth peaks and dips, are left out.", "A reflectance is a flat surface's at normal incidence, and the colour is that of its mirror reflection in daylight. They and ε are means over polarisations. The film is free-standing and has that mean ε, and the sunlight is AM1.5G. The sphere is far smaller than the wavelength, and a value for a range is a mean over photon energy.", "The lowest plasmon is taken as the first energy at which ε₁ rises through zero with an ε₂ under 2, or under 5 if that zero is sharp. The strongest peak of energy loss can lie far higher. Over 8 eV ε₁ often grazes zero, so the plasmon can be many eV wide, and another zero could have counted. Its energy hasn't been tested against measurement."], "structure": {"cell": {"a": 4.304, "c": 20.839}, "sites": [["Ba", "2a", 0, 0, 0], ["Ba", "2b", 0, 0, 0.25], ["Al", "4f", "1/3", "2/3", 0.1255], ["Si", "4f", "1/3", "2/3", 0.6245]], "relaxed_in": "r²SCAN", "starting_structure": "a calculated one from the Alexandria database"}, "values": {"unscreened_plasma_energy_of_free_electrons_eV": 3.34, "least_unscreened_plasma_energy_over_polarisations_eV": 2.27, "polarisation_of_plasmon_and_onset": "across c", "lowest_plasmon_eV": 11.21, "interband_onset_eV": null, "reflectance_percent": {"450 nm": 35, "550 nm": 36, "633 nm": 37, "650 nm": 36}, "permittivity_at_633_nm": {"ε1": 10, "ε2": 9.9}, "interband_ε2": {"0.5 eV": 1.4, "0.75 eV": 2.1, "1 eV": 13, "1.25 eV": 10, "1.5 eV": 5.6, "2 eV": 10, "3 eV": 13, "5 eV": 8.0}, "colour_CIELAB": {"L*": 67, "a*": -1, "b*": 0, "C*": 1}, "sunlight_absorbed_by_an_opaque_piece_percent": 61, "daylight_through_a_10_nm_film_percent": 38, "width_of_hyperbolic_range_eV": 0.19, "absorption_of_a_small_sphere_in_water_um2_per_um3": {"400 to 700 nm": 11, "700 to 1350 nm": 8.2}, "mean_interband_ε2_from_800_to_2500_nm": 7.1}, "ground_state": {"method": "r²SCAN", "program": "dft", "energy_above_hull_meV_per_atom": 0, "magnetic_order": "none"}, "notes_on_the_results": {"notes": ["The free electrons' plasma energy is 3.34 eV (3.8 across c and 2.3 along c). The plasmon is given for light polarised across c, where the crystal conducts best. That polarisation's ε₁ first rises through zero at 0.86 eV, but with an ε₂ of 6.9 that is too damped to count as a plasmon. The lowest zero that is sharp, or has little loss, is the plasmon at 11.21 eV. By axis, the lowest plasmons are: none under 8 eV (a zero at 0.86 eV is too damped) across c and 0.53 eV along c.", "Up to 8 eV, the mean ε₂ of the transitions between bands has local peaks of 13 at 1.1 eV and 16 at 3.2 eV. For light polarised across c, the ε₂ of the transitions between bands is already over 1 at 0.3 eV, the lowest energy that is looked at, so no onset is given. A clear window, in which it stays under 1 just above the plasmon, is looked for only where the plasmon lies under 5 eV.", "At 633 nm, depending on the polarisation, it reflects 40% across c and 30% along c, a contrast of 9 points by the unrounded values.", "Between 0.5 and 5 eV, a small sphere of it in water absorbs with its most prominent peak at 0.80 eV, where its cross-section for each volume is 11 μm² per μm³ and ε is −3.6 + 5.5i for the polarisation that absorbs most. By 5 eV that cross-section has risen further, to 71. The sphere's plasmon needs ε₁ near −3.5 and a small ε₂.", "From 0.58 eV to 0.77 eV the crystal is hyperbolic: ε₁ is negative for one polarisation and positive for another, and in both larger in size than ε₂. The loss matters least at 0.65 eV, where ε is −17 + 6.1i across c and 8.5 + 2.8i along c. Its lower end is set by the positive ε₁, and just beyond it ε is 3.2 + 3.4i along c. Its upper end is set by the negative ε₁, and just beyond it ε is −5.1 + 5.3i across c."]}, "run_times": {"this_property": ["r²SCAN single point with independent-particle optics (12 atoms, 300 k-points, 147 bands, k·p interpolation between the k-points): 85 s on 4 vCPUs (AMD EPYC)."]}}